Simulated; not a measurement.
{"formula": "BaPdAsO6", "space_group": "P312", "property": "orbital make-up of the electronic states", "method": {"name": "r²SCAN, with Löwdin's projections of the states", "program": "our DFT code", "known_error": "In our tests on 61 crystals, our DFT code and VASP agreed within 0.05 eV on a centre and 1 point on a share nine times in ten, but another choice of orbitals often changes a share by 10 to 60% of itself, and typically moves a centre by 0.1 eV, or by 0.3 for an early metal's d and 0.7 for a metal's p."}, "notes": ["Our DFT code projects the states on free atoms' orbitals, made orthogonal by Löwdin's method, and our own script averages over energy, so counts and shares are approximate.", "A shell's centre is the mean energy of the middle 80% of its filled states, over all its element's atoms, and its marks are the means around their 10% and 90% points. Its count includes its share of the bonds, so a formally empty shell has one too.", "What a shell has below the lowest energy that is counted, as in the 2s bands of N, O and F, is left out, so its count can be short.", "Energies are from the Fermi level, and states are counted down to −12 eV, or −17 for Ba 5p and As 4s. A shell may have gaps between its marks, so its centre is a mean and needn't be a level. Weight in a distant band can pull a mark far out, and the centre too.", "Densities of states are of both spins, and are converged to about 5%, except beside narrow peaks and in dips. Those at the Fermi level are averaged over about 0.1 eV, so beside a steep edge they take in its tail.", "The rest of the states lies in shells that aren't named, such as most elements' outer s, or in no orbital, as between the atoms. Most metals' empty p shells aren't projected on, so their neighbours' counts and shares take in part of that weight.", "The empty d shell of Ba is projected on for the shares, and not for the counts.", "The d shell of Ba is wide enough to take in part of the neighbours' states, so its weight at the Fermi level can be too high.", "These states are calculated without spin–orbit coupling, which would split Ba 5p.", "The remaining notes are on the crystal's structure and ground state.", "Without a U, r²SCAN can turn an insulating oxide or halide with moments into a metal.", "r²SCAN can give a metal moments that are too large, or that the real one lacks, and can choose the wrong order."], "caution": "The crystal's structure or ground state is in some doubt; see the notes after the results.", "structure": {"cell": {"a": 5.057, "c": 5.841}, "sites": [["Ba", "1a", 0, 0, 0], ["Pd", "1d", "1/3", "2/3", 0.5], ["As", "1f", "2/3", "1/3", 0.5], ["O", "6l", 0.3905, 0.0204, 0.6817]], "relaxed_in": "r²SCAN", "starting_structure": "a calculated one from the Alexandria database"}, "values": {"filled_shells": {"Ba 5p": {"electrons_per_atom": 5.9, "centre_eV": -10.43, "lower_mark_eV": -10.7, "upper_mark_eV": -8.8}, "Pd 4d": {"electrons_per_atom": 7.7, "centre_eV": -4.04, "lower_mark_eV": -6.2, "upper_mark_eV": -0.6}, "As 4s": {"electrons_per_atom": 0.6, "centre_eV": -8.91, "lower_mark_eV": -10.2, "upper_mark_eV": -6.2}, "As 4p": {"electrons_per_atom": 1.1, "centre_eV": -5.22, "lower_mark_eV": -6.6, "upper_mark_eV": -2.7}, "O 2p": {"electrons_per_atom": 4.9, "centre_eV": -2.66, "lower_mark_eV": -6.2, "upper_mark_eV": -0.7}}, "states_at_the_fermi_level_per_eV_per_atom": 0.25, "mean_states_per_eV_per_atom_in_ranges_from_the_fermi_level": {"−1.5 to 0 eV": 0.87, "−0.3 to 0 eV": 0.63, "0 to 0.3 eV": 0.29, "0 to 1.5 eV": 0.074}, "shares_at_the_fermi_level_percent": {"O 2p": 71, "Pd 4d": 25, "Ba 5d": 1, "the rest": 3}, "states_at_the_fermi_level_per_eV_per_atom_of_its_element": {"Ba 5d": 0.018, "Pd 4d": 0.55, "As 4s": 0.003, "As 4p": 0.009, "O 2p": 0.26}}, "ground_state": {"method": "r²SCAN", "program": "our DFT code", "energy_above_hull_meV_per_atom": 111, "magnetic_order": "ferromagnetic", "kind_of_order_is_decided_in_this_method": false}, "notes_on_the_results": {"notes": ["Within 1.5 eV of the Fermi level the density of states, per eV and atom and averaged over about 0.1 eV, is highest (1.27) at −1.45 eV. It stays above half of that from −2.03 to −0.73 eV, which reaches beyond those 1.5 eV. Within 1.5 eV of the Fermi level it is lowest (0.000) at +1.25 eV.", "The remaining notes are on the crystal's structure and ground state.", "The magnetic order is undecided, since the lowest states are too close to rank with confidence.", "The Pd ions lie on a symmetry axis and, by a rough count from the net moment, may have their d level partly filled. Uniform strains that split it led to no clearly lower state, but no run started from a Jahn–Teller distortion that alternates from ion to ion. So r²SCAN could have missed a gap that needs such a distortion, or an order of the orbitals or charges."]}, "run_times": {"this_property": ["Our DFT code, r²SCAN single point with density of states, 2 runs (9 atoms, 384 k-points, 2,475-point k-mesh for the density of states, spin-polarised): 46 to 47 s each on 16 vCPUs (AMD EPYC).", "Of these, the runs added for the analysis of the shells (methods run: r²SCAN) used 13 vCPU-minutes.", "Of these, the runs added for the analysis of the Fermi level (methods run: r²SCAN) used 12 vCPU-minutes.", "A calculation may also rest on runs that weren't added for it."]}}